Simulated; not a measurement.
{"material": "amorphous Y₀.₆Ge₀.₄O₁.₇ on GaN", "family": "amorphous insulators on GaN and silicon carbide", "design": {"channel": "GaN", "host": "Y", "guest": "Ge", "share": 0.4, "nitrogen": 0}, "what": "one periodic stack of amorphous Y₀.₆Ge₀.₄O₁.₇ and GaN(0001), with two interfaces", "formula": "Ga120Y24Ge16H18N120O77", "method": "Quenched from the melt with the learned potential PET-MAD, and partly relaxed in r²SCAN with the channel's inner planes held. The barriers use this stack's line-up, HSE06 edges for the channel, and dielectric-dependent PBE0 edges for the vibrating glass. The channel is two mirrored halves, whose backs are capped with hydrogen and face each other across a gap.", "check_against_measurements": {"summary": "Barriers for holes were compared with 18 photoemission values from three groups, mostly of simple oxides on GaN. A change of insulator within one group's values was 0.63 eV off, against 1.03 eV for predicting no change, but among the metal oxides alone it was hardly better than predicting no change. Barriers for electrons failed the same check (1.6 eV off, no better than no change), and oxynitrides, the interface's own dipole and the other properties are unchecked.", "properties": {"barrier for holes": {"bar": "missed, with an error in a change of 0.63 eV, where 0.5 was allowed and predicting no change gives 1.03", "least_change_taken_as_resolved": "0.65 eV"}}, "failed": {"barrier for electrons": "an error in a change of 1.63 eV, against a bar of 0.50 and 1.60 for predicting no change"}}, "known_limit": "Against 12 measured cases on GaN and SiC, ten of this method's conduction edges were within about 0.8 eV, as often high as low. MgO's was about 3 eV too low, and that of an oxide of Al and Ti 1.5 eV too high. So a change in the barrier for electrons between insulators was no better than predicting none.", "caveats": ["By our own rule, a cell is partly crystallised if its cations' strongest Bragg peak is over half a perfect crystal's. Glassy ones have 0.15 to 0.4 of it, and some lie between.", "The hybrid's gaps of these glasses can miss those of real films by about 2 eV either way. Silica's is 9.9 eV against a measured 8.9 (Afanas'ev and Stesmans, 2000), and MgO's barriers on GaN are 2.3 eV for holes and 0.1 for electrons, against a measured 1.2 and 2.8 (Supardan and colleagues, 2019)."], "quench_ps": 13.8, "partly_crystallised": false, "strongest_bragg_peak_of_the_cations": 0.233, "barriers_ev": {"electrons": 0.851, "holes": 1.749}, "r2scan_gap_at_one_k_point_ev": 2.423, "largest_force_left_ev_angstrom": 0.074, "structure_from_learned_potential": {"lattice_angstrom": [[9.567, 5.524, 0.0], [-9.567, 5.524, 0.0], [0.0, 0.0, 47.401]], "sites_fractional": [["Ga", 0.0054, 0.5007, 0.5936], ["Ga", 0.172, 0.8365, 0.5906], ["Ga", 0.0021, 0.0071, 0.5891], ["Ga", 0.1698, 0.3322, 0.5957], ["Ga", 0.3336, 0.6599, 0.5913], ["Ga", 0.3438, 0.174, 0.5941], ["Ga", 0.5057, 0.5024, 0.5926], ["Ga", 0.666, 0.8358, 0.5914], ["Ga", 0.4993, 0.9971, 0.5918], ["Ga", 0.672, 0.3352, 0.5888], ["Ga", 0.8357, 0.6729, 0.5893], ["Ga", 0.8311, 0.1665, 0.5946], ["N", 0.1689, 0.6673, 0.5787], ["N", 0.3365, 0.006, 0.5787], ["N", 0.1748, 0.1704, 0.5796], ["N", 0.335, 0.4937, 0.5787], ["N", 0.4968, 0.8301, 0.5777], ["N", 0.504, 0.3359, 0.578], ["N", 0.6681, 0.6697, 0.578], ["N", 0.8343, 0.0037, 0.5781], ["N", 0.6672, 0.1641, 0.5779], ["N", 0.8414, 0.5069, 0.5783], ["N", 0.0039, 0.8389, 0.5775], ["N", 0.0018, 0.3317, 0.5803], ["Ga", 0.1667, 0.6662, 0.5374], ["Ga", 0.3344, 0.0018, 0.5374], ["Ga", 0.1691, 0.1686, 0.5378], ["Ga", 0.3331, 0.4982, 0.5377], ["Ga", 0.4992, 0.8327, 0.5371], ["Ga", 0.4996, 0.3334, 0.5371], ["Ga", 0.666, 0.6668, 0.5369], ["Ga", 0.8328, 0.0009, 0.5372], ["Ga", 0.6671, 0.1654, 0.5371], ["Ga", 0.8353, 0.5011, 0.537], ["Ga", 0.0008, 0.8342, 0.5365], ["Ga", 0.0002, 0.3325, 0.5385], ["N", 0.0, 0.5, 0.5236], ["N", 0.1667, 0.8333, 0.5236], ["N", 0.0, 0.0, 0.5236], ["N", 0.1667, 0.3333, 0.5236], ["N", 0.3333, 0.6667, 0.5236], ["N", 0.3333, 0.1667, 0.5236], ["N", 0.5, 0.5, 0.5236], ["N", 0.6667, 0.8333, 0.5236], ["N", 0.5, 0.0, 0.5236], ["N", 0.6667, 0.3333, 0.5236], ["N", 0.8333, 0.6667, 0.5236], ["N", 0.8333, 0.1667, 0.5236], ["Ga", 0.0, 0.5, 0.4823], ["Ga", 0.1667, 0.8333, 0.4823], ["Ga", 0.0, 0.0, 0.4823], ["Ga", 0.1667, 0.3333, 0.4823], ["Ga", 0.3333, 0.6667, 0.4823], ["Ga", 0.3333, 0.1667, 0.4823], ["Ga", 0.5, 0.5, 0.4823], ["Ga", 0.6667, 0.8333, 0.4823], ["Ga", 0.5, 0.0, 0.4823], ["Ga", 0.6667, 0.3333, 0.4823], ["Ga", 0.8333, 0.6667, 0.4823], ["Ga", 0.8333, 0.1667, 0.4823], ["N", 0.1667, 0.6667, 0.4688], ["N", 0.3333, 1.0, 0.4688], ["N", 0.1667, 0.1667, 0.4688], ["N", 0.3333, 0.5, 0.4688], ["N", 0.5, 0.8333, 0.4688], ["N", 0.5, 0.3333, 0.4688], ["N", 0.6667, 0.6667, 0.4688], ["N", 0.8333, 1.0, 0.4688], ["N", 0.6667, 0.1667, 0.4688], ["N", 0.8333, 0.5, 0.4688], ["N", 0.0, 0.8333, 0.4688], ["N", 1.0, 0.3333, 0.4688], ["Ga", 0.1667, 0.6667, 0.4275], ["Ga", 0.3333, 1.0, 0.4275], ["Ga", 0.1667, 0.1667, 0.4275], ["Ga", 0.3333, 0.5, 0.4275], ["Ga", 0.5, 0.8333, 0.4275], ["Ga", 0.5, 0.3333, 0.4275], ["Ga", 0.6667, 0.6667, 0.4275], ["Ga", 0.8333, 1.0, 0.4275], ["Ga", 0.6667, 0.1667, 0.4275], ["Ga", 0.8333, 0.5, 0.4275], ["Ga", 0.0, 0.8333, 0.4275], ["Ga", 1.0, 0.3333, 0.4275], ["N", 0.0, 0.5, 0.414], ["N", 0.1667, 0.8333, 0.414], ["N", 0.0, 0.0, 0.414], ["N", 0.1667, 0.3333, 0.414], ["N", 0.3333, 0.6667, 0.414], ["N", 0.3333, 0.1667, 0.414], ["N", 0.5, 0.5, 0.414], ["N", 0.6667, 0.8333, 0.414], ["N", 0.5, 0.0, 0.414], ["N", 0.6667, 0.3333, 0.414], ["N", 0.8333, 0.6667, 0.414], ["N", 0.8333, 0.1667, 0.414], ["Ga", 0.0, 0.5, 0.3728], ["Ga", 0.1667, 0.8333, 0.3728], ["Ga", 0.0, 0.0, 0.3728], ["Ga", 0.1667, 0.3333, 0.3728], ["Ga", 0.3333, 0.6667, 0.3728], ["Ga", 0.3333, 0.1667, 0.3728], ["Ga", 0.5, 0.5, 0.3728], ["Ga", 0.6667, 0.8333, 0.3728], ["Ga", 0.5, 0.0, 0.3728], ["Ga", 0.6667, 0.3333, 0.3728], ["Ga", 0.8333, 0.6667, 0.3728], ["Ga", 0.8333, 0.1667, 0.3728], ["N", 0.1667, 0.6667, 0.3593], ["N", 0.3333, 1.0, 0.3593], ["N", 0.1667, 0.1667, 0.3593], ["N", 0.3333, 0.5, 0.3593], ["N", 0.5, 0.8333, 0.3593], ["N", 0.5, 0.3333, 0.3593], ["N", 0.6667, 0.6667, 0.3593], ["N", 0.8333, 1.0, 0.3593], ["N", 0.6667, 0.1667, 0.3593], ["N", 0.8333, 0.5, 0.3593], ["N", 0.0, 0.8333, 0.3593], ["N", 1.0, 0.3333, 0.3593], ["H", 0.3333, 1.0, 0.3377], ["H", 0.1667, 0.1667, 0.3377], ["H", 0.3333, 0.5, 0.3377], ["H", 0.5, 0.8333, 0.3377], ["H", 0.6667, 0.6667, 0.3377], ["H", 0.6667, 0.1667, 0.3377], ["H", 0.8333, 0.5, 0.3377], ["H", 0.0, 0.8333, 0.3377], ["H", 1.0, 0.3333, 0.3377], ["Ga", 0.9971, 0.4972, 0.9984], ["Ga", 0.1676, 0.8327, 0.9976], ["Ga", 0.002, 0.9973, 0.0034], ["Ga", 0.1747, 0.3254, 0.0], ["Ga", 0.3326, 0.6649, 0.9987], ["Ga", 0.3413, 0.1648, 0.001], ["Ga", 0.5063, 0.5066, 0.9976], ["Ga", 0.6668, 0.8329, 0.0037], ["Ga", 0.5043, 0.0011, 0.998], ["Ga", 0.6691, 0.3391, 0.0003], ["Ga", 0.8364, 0.6705, 0.9998], ["Ga", 0.839, 0.1677, 0.001], ["N", 0.1657, 0.6648, 0.0121], ["N", 0.337, 0.9964, 0.0132], ["N", 0.1726, 0.1632, 0.0141], ["N", 0.3351, 0.4981, 0.0124], ["N", 0.497, 0.8324, 0.0134], ["N", 0.5021, 0.3379, 0.0133], ["N", 0.6692, 0.6676, 0.0146], ["N", 0.8355, 0.0015, 0.0152], ["N", 0.6713, 0.1694, 0.0125], ["N", 0.8362, 0.5026, 0.0137], ["N", 0.0045, 0.8324, 0.0143], ["N", 0.0084, 0.3318, 0.0126], ["Ga", 0.1664, 0.6668, 0.0536], ["Ga", 0.3335, 0.9987, 0.0542], ["Ga", 0.168, 0.167, 0.0553], ["Ga", 0.3343, 0.5003, 0.054], ["Ga", 0.4984, 0.8334, 0.0546], ["Ga", 0.5005, 0.3348, 0.0544], ["Ga", 0.667, 0.6657, 0.0551], ["Ga", 0.8335, 0.0005, 0.0558], ["Ga", 0.6667, 0.1668, 0.0542], ["Ga", 0.8341, 0.5006, 0.0545], ["Ga", 0.0008, 0.8322, 0.0549], ["Ga", 0.0016, 0.3337, 0.0543], ["N", 0.0, 0.5, 0.0683], ["N", 0.1667, 0.8333, 0.0683], ["N", 0.0, 0.0, 0.0683], ["N", 0.1667, 0.3333, 0.0683], ["N", 0.3333, 0.6667, 0.0683], ["N", 0.3333, 0.1667, 0.0683], ["N", 0.5, 0.5, 0.0683], ["N", 0.6667, 0.8333, 0.0683], ["N", 0.5, 0.0, 0.0683], ["N", 0.6667, 0.3333, 0.0683], ["N", 0.8333, 0.6667, 0.0683], ["N", 0.8333, 0.1667, 0.0683], ["Ga", 0.0, 0.5, 0.1096], ["Ga", 0.1667, 0.8333, 0.1096], ["Ga", 0.0, 0.0, 0.1096], ["Ga", 0.1667, 0.3333, 0.1096], ["Ga", 0.3333, 0.6667, 0.1096], ["Ga", 0.3333, 0.1667, 0.1096], ["Ga", 0.5, 0.5, 0.1096], ["Ga", 0.6667, 0.8333, 0.1096], ["Ga", 0.5, 0.0, 0.1096], ["Ga", 0.6667, 0.3333, 0.1096], ["Ga", 0.8333, 0.6667, 0.1096], ["Ga", 0.8333, 0.1667, 0.1096], ["N", 0.1667, 0.6667, 0.1231], ["N", 0.3333, 1.0, 0.1231], ["N", 0.1667, 0.1667, 0.1231], ["N", 0.3333, 0.5, 0.1231], ["N", 0.5, 0.8333, 0.1231], ["N", 0.5, 0.3333, 0.1231], ["N", 0.6667, 0.6667, 0.1231], ["N", 0.8333, 1.0, 0.1231], ["N", 0.6667, 0.1667, 0.1231], ["N", 0.8333, 0.5, 0.1231], ["N", 0.0, 0.8333, 0.1231], ["N", 1.0, 0.3333, 0.1231], ["Ga", 0.1667, 0.6667, 0.1644], ["Ga", 0.3333, 1.0, 0.1644], ["Ga", 0.1667, 0.1667, 0.1644], ["Ga", 0.3333, 0.5, 0.1644], ["Ga", 0.5, 0.8333, 0.1644], ["Ga", 0.5, 0.3333, 0.1644], ["Ga", 0.6667, 0.6667, 0.1644], ["Ga", 0.8333, 1.0, 0.1644], ["Ga", 0.6667, 0.1667, 0.1644], ["Ga", 0.8333, 0.5, 0.1644], ["Ga", 0.0, 0.8333, 0.1644], ["Ga", 1.0, 0.3333, 0.1644], ["N", 0.0, 0.5, 0.1779], ["N", 0.1667, 0.8333, 0.1779], ["N", 0.0, 0.0, 0.1779], ["N", 0.1667, 0.3333, 0.1779], ["N", 0.3333, 0.6667, 0.1779], ["N", 0.3333, 0.1667, 0.1779], ["N", 0.5, 0.5, 0.1779], ["N", 0.6667, 0.8333, 0.1779], ["N", 0.5, 0.0, 0.1779], ["N", 0.6667, 0.3333, 0.1779], ["N", 0.8333, 0.6667, 0.1779], ["N", 0.8333, 0.1667, 0.1779], ["Ga", 0.0, 0.5, 0.2192], ["Ga", 0.1667, 0.8333, 0.2192], ["Ga", 0.0, 0.0, 0.2192], ["Ga", 0.1667, 0.3333, 0.2192], ["Ga", 0.3333, 0.6667, 0.2192], ["Ga", 0.3333, 0.1667, 0.2192], ["Ga", 0.5, 0.5, 0.2192], ["Ga", 0.6667, 0.8333, 0.2192], ["Ga", 0.5, 0.0, 0.2192], ["Ga", 0.6667, 0.3333, 0.2192], ["Ga", 0.8333, 0.6667, 0.2192], ["Ga", 0.8333, 0.1667, 0.2192], ["N", 0.1667, 0.6667, 0.2327], ["N", 0.3333, 1.0, 0.2327], ["N", 0.1667, 0.1667, 0.2327], ["N", 0.3333, 0.5, 0.2327], ["N", 0.5, 0.8333, 0.2327], ["N", 0.5, 0.3333, 0.2327], ["N", 0.6667, 0.6667, 0.2327], ["N", 0.8333, 1.0, 0.2327], ["N", 0.6667, 0.1667, 0.2327], ["N", 0.8333, 0.5, 0.2327], ["N", 0.0, 0.8333, 0.2327], ["N", 1.0, 0.3333, 0.2327], ["H", 0.3333, 1.0, 0.2542], ["H", 0.1667, 0.1667, 0.2542], ["H", 0.3333, 0.5, 0.2542], ["H", 0.5, 0.8333, 0.2542], ["H", 0.6667, 0.6667, 0.2542], ["H", 0.6667, 0.1667, 0.2542], ["H", 0.8333, 0.5, 0.2542], ["H", 0.0, 0.8333, 0.2542], ["H", 1.0, 0.3333, 0.2542], ["Y", 0.5485, 0.6575, 0.7821], ["O", 0.3639, 0.4708, 0.7589], ["O", 0.9382, 0.5385, 0.8388], ["O", 0.325, 0.6239, 0.6292], ["Ge", 0.3714, 0.1299, 0.7258], ["Y", 0.5925, 0.0052, 0.7257], ["O", 0.6739, 0.863, 0.9652], ["O", 0.3303, 0.6499, 0.9596], ["Y", 0.7651, 0.4068, 0.7162], ["O", 0.3469, 0.8588, 0.7321], ["O", 0.053, 0.022, 0.7811], ["O", 0.3353, 0.6915, 0.7824], ["O", 0.2941, 0.0464, 0.6947], ["O", 0.8724, 0.6647, 0.9065], ["Ge", 0.4363, 0.4478, 0.8901], ["O", 0.2232, 0.6119, 0.8593], ["O", 0.8203, 0.087, 0.7338], ["O", 0.5428, 0.9903, 0.7746], ["O", 0.0397, 0.9057, 0.6756], ["Y", 0.152, 0.4676, 0.9408], ["O", 0.9854, 0.9995, 0.9647], ["O", 0.9812, 0.4575, 0.961], ["O", 0.5513, 0.1889, 0.7275], ["O", 0.8112, 0.5372, 0.7545], ["O", 0.6239, 0.3735, 0.6758], ["O", 0.6221, 0.7647, 0.6802], ["O", 0.0066, 0.1827, 0.6868], ["Ge", 0.0145, 0.8559, 0.6406], ["O", 0.4805, 0.9832, 0.6301], ["Ge", 0.1253, 0.9111, 0.7773], ["Y", 0.9929, 0.8476, 0.9314], ["O", 0.1786, 0.7901, 0.8926], ["O", 0.9285, 0.5905, 0.6934], ["O", 0.5311, 0.5474, 0.9598], ["Y", 0.6, 0.0005, 0.8205], ["O", 0.3288, 0.2659, 0.73], ["O", 0.1665, 0.3134, 0.6346], ["Ge", 0.8349, 0.9912, 0.9501], ["O", 0.6147, 0.523, 0.8122], ["O", 0.0441, 0.4364, 0.8999], ["O", 0.6864, 0.1961, 0.8479], ["O", 0.84, 0.6875, 0.9617], ["O", 0.2554, 0.7101, 0.6778], ["Y", 0.8001, 0.9817, 0.6589], ["Ge", 0.4866, 0.3863, 0.8327], ["Ge", 0.4918, 0.374, 0.6537], ["O", 0.0867, 0.319, 0.8491], ["O", 0.2662, 0.886, 0.7914], ["Ge", 0.8677, 0.7113, 0.7454], ["O", 0.688, 0.3417, 0.6267], ["O", 0.8614, 0.7032, 0.6298], ["O", 0.2865, 0.4635, 0.901], ["O", 0.5184, 0.0209, 0.959], ["O", 0.8008, 0.1447, 0.6331], ["O", 0.5533, 0.3509, 0.8641], ["Y", 0.963, 0.3262, 0.8147], ["O", 0.4256, 0.8084, 0.9058], ["Y", 0.1529, 0.8012, 0.6987], ["Y", 0.1715, 0.4931, 0.6598], ["Y", 0.4605, 0.8046, 0.6549], ["O", 0.6038, 0.8019, 0.7421], ["Y", 0.6962, 0.2085, 0.938], ["O", 0.7964, 0.2594, 0.6898], ["O", 0.5638, 0.5433, 0.7201], ["O", 0.1871, 0.058, 0.9189], ["O", 0.054, 0.8044, 0.7453], ["O", 0.9989, 0.0032, 0.6298], ["O", 0.791, 0.7473, 0.7744], ["O", 0.657, 0.8453, 0.6292], ["O", 0.0091, 0.4999, 0.633], ["Y", 0.1647, 0.491, 0.7562], ["Ge", 0.3734, 0.8556, 0.7682], ["O", 0.8235, 0.7748, 0.716], ["Y", 0.9597, 0.5678, 0.8841], ["Ge", 0.9157, 0.2307, 0.7105], ["Y", 0.2485, 0.2415, 0.7766], ["O", 0.166, 0.8434, 0.9588], ["O", 0.5783, 0.5985, 0.9025], ["Ge", 0.3779, 0.4373, 0.7183], ["O", 0.6131, 0.992, 0.6811], ["O", 0.5312, 0.1194, 0.9023], ["Ge", 0.6274, 0.2482, 0.8766], ["O", 0.0351, 0.5241, 0.7895], ["O", 0.396, 0.4493, 0.8539], ["Y", 0.5238, 0.716, 0.9341], ["O", 0.3556, 0.1576, 0.9623], ["O", 0.3762, 0.2524, 0.8115], ["O", 0.3888, 0.8687, 0.8447], ["O", 0.0244, 0.7803, 0.8044], ["Y", 0.1788, 0.1605, 0.6649], ["O", 0.1968, 0.302, 0.9574], ["O", 0.7537, 0.3706, 0.901], ["Y", 0.8316, 0.9822, 0.7762], ["Y", 0.8396, 0.5808, 0.8024], ["Y", 0.3405, 0.9635, 0.9302], ["Ge", 0.2726, 0.2123, 0.9385], ["Y", 0.1659, 0.693, 0.818], ["O", 0.1608, 0.8525, 0.6293], ["Y", 0.6925, 0.524, 0.9336], ["O", 0.8266, 0.9216, 0.9177], ["O", 0.2779, 0.0595, 0.7577], ["O", 0.4164, 0.3222, 0.9155], ["Y", 0.6279, 0.1642, 0.6545], ["O", 0.5498, 0.5123, 0.6307], ["O", 0.8416, 0.1496, 0.96], ["Ge", 0.6449, 0.7254, 0.7134], ["O", 0.6695, 0.3512, 0.9616], ["O", 0.3732, 0.2102, 0.6355], ["O", 0.2492, 0.4787, 0.71], ["O", 0.6482, 0.8438, 0.8056], ["Ge", 0.1633, 0.4426, 0.8742], ["O", 0.3682, 0.3695, 0.679], ["O", 0.8094, 0.1246, 0.8029], ["Ge", 0.3211, 0.7849, 0.8768], ["O", 0.9682, 0.3826, 0.7303], ["O", 0.0966, 0.3091, 0.7822], ["Y", 0.8408, 0.5184, 0.6514]]}, "structure_after_r2scan": {"lattice_angstrom": [[9.567, 5.524, 0.0], [-9.567, 5.524, 0.0], [0.0, 0.0, 47.401]], "sites_fractional": [["Ga", 0.9988, 0.4996, 0.5939], ["Ga", 0.1693, 0.8356, 0.5905], ["Ga", 0.9991, 0.0065, 0.5888], ["Ga", 0.1654, 0.3318, 0.5962], ["Ga", 0.3288, 0.6576, 0.5913], ["Ga", 0.3383, 0.1719, 0.594], ["Ga", 0.5045, 0.5002, 0.5929], ["Ga", 0.6613, 0.8333, 0.5912], ["Ga", 0.4956, 0.9954, 0.5919], ["Ga", 0.6676, 0.331, 0.5889], ["Ga", 0.8335, 0.6731, 0.5881], ["Ga", 0.8282, 0.1632, 0.5952], ["N", 0.1643, 0.6654, 0.5787], ["N", 0.3335, 0.005, 0.5787], ["N", 0.171, 0.1706, 0.5796], ["N", 0.3334, 0.4923, 0.5793], ["N", 0.4923, 0.8282, 0.5777], ["N", 0.5004, 0.3332, 0.5781], ["N", 0.6644, 0.6677, 0.5778], ["N", 0.8304, 0.0011, 0.5781], ["N", 0.665, 0.1611, 0.578], ["N", 0.8358, 0.5046, 0.5782], ["N", 0.0024, 0.8391, 0.5772], ["N", 0.9979, 0.3312, 0.5808], ["Ga", 0.1661, 0.666, 0.5374], ["Ga", 0.3341, 0.0018, 0.5374], ["Ga", 0.1689, 0.169, 0.5378], ["Ga", 0.333, 0.498, 0.5379], ["Ga", 0.4986, 0.8327, 0.5371], ["Ga", 0.4992, 0.3332, 0.5372], ["Ga", 0.6652, 0.6665, 0.5368], ["Ga", 0.8323, 0.0008, 0.5372], ["Ga", 0.6669, 0.1649, 0.5373], ["Ga", 0.8347, 0.5005, 0.5369], ["Ga", 0.001, 0.8346, 0.5363], ["Ga", 0.9997, 0.3324, 0.5388], ["N", 0.0, 0.5, 0.5236], ["N", 0.1667, 0.8333, 0.5236], ["N", 0.0, 0.0, 0.5236], ["N", 0.1667, 0.3333, 0.5236], ["N", 0.3333, 0.6667, 0.5236], ["N", 0.3333, 0.1667, 0.5236], ["N", 0.5, 0.5, 0.5236], ["N", 0.6667, 0.8333, 0.5236], ["N", 0.5, 0.0, 0.5236], ["N", 0.6667, 0.3333, 0.5236], ["N", 0.8333, 0.6667, 0.5236], ["N", 0.8333, 0.1667, 0.5236], ["Ga", 0.0, 0.5, 0.4823], ["Ga", 0.1667, 0.8333, 0.4823], ["Ga", 0.0, 0.0, 0.4823], ["Ga", 0.1667, 0.3333, 0.4823], ["Ga", 0.3333, 0.6667, 0.4823], ["Ga", 0.3333, 0.1667, 0.4823], ["Ga", 0.5, 0.5, 0.4823], ["Ga", 0.6667, 0.8333, 0.4823], ["Ga", 0.5, 0.0, 0.4823], ["Ga", 0.6667, 0.3333, 0.4823], ["Ga", 0.8333, 0.6667, 0.4823], ["Ga", 0.8333, 0.1667, 0.4823], ["N", 0.1667, 0.6667, 0.4688], ["N", 0.3333, 1.0, 0.4688], ["N", 0.1667, 0.1667, 0.4688], ["N", 0.3333, 0.5, 0.4688], ["N", 0.5, 0.8333, 0.4688], ["N", 0.5, 0.3333, 0.4688], ["N", 0.6667, 0.6667, 0.4688], ["N", 0.8333, 1.0, 0.4688], ["N", 0.6667, 0.1667, 0.4688], ["N", 0.8333, 0.5, 0.4688], ["N", 0.0, 0.8333, 0.4688], ["N", 1.0, 0.3333, 0.4688], ["Ga", 0.1667, 0.6667, 0.4275], ["Ga", 0.3333, 1.0, 0.4275], ["Ga", 0.1667, 0.1667, 0.4275], ["Ga", 0.3333, 0.5, 0.4275], ["Ga", 0.5, 0.8333, 0.4275], ["Ga", 0.5, 0.3333, 0.4275], ["Ga", 0.6667, 0.6667, 0.4275], ["Ga", 0.8333, 1.0, 0.4275], ["Ga", 0.6667, 0.1667, 0.4275], ["Ga", 0.8333, 0.5, 0.4275], ["Ga", 0.0, 0.8333, 0.4275], ["Ga", 1.0, 0.3333, 0.4275], ["N", 0.0, 0.5, 0.414], ["N", 0.1667, 0.8333, 0.414], ["N", 0.0, 0.0, 0.414], ["N", 0.1667, 0.3333, 0.414], ["N", 0.3333, 0.6667, 0.414], ["N", 0.3333, 0.1667, 0.414], ["N", 0.5, 0.5, 0.414], ["N", 0.6667, 0.8333, 0.414], ["N", 0.5, 0.0, 0.414], ["N", 0.6667, 0.3333, 0.414], ["N", 0.8333, 0.6667, 0.414], ["N", 0.8333, 0.1667, 0.414], ["Ga", 0.0, 0.5, 0.3728], ["Ga", 0.1667, 0.8333, 0.3728], ["Ga", 0.0, 0.0, 0.3728], ["Ga", 0.1667, 0.3333, 0.3728], ["Ga", 0.3333, 0.6667, 0.3728], ["Ga", 0.3333, 0.1667, 0.3728], ["Ga", 0.5, 0.5, 0.3728], ["Ga", 0.6667, 0.8333, 0.3728], ["Ga", 0.5, 0.0, 0.3728], ["Ga", 0.6667, 0.3333, 0.3728], ["Ga", 0.8333, 0.6667, 0.3728], ["Ga", 0.8333, 0.1667, 0.3728], ["N", 0.1667, 0.6667, 0.3593], ["N", 0.3333, 1.0, 0.3593], ["N", 0.1667, 0.1667, 0.3593], ["N", 0.3333, 0.5, 0.3593], ["N", 0.5, 0.8333, 0.3593], ["N", 0.5, 0.3333, 0.3593], ["N", 0.6667, 0.6667, 0.3593], ["N", 0.8333, 1.0, 0.3593], ["N", 0.6667, 0.1667, 0.3593], ["N", 0.8333, 0.5, 0.3593], ["N", 0.0, 0.8333, 0.3593], ["N", 1.0, 0.3333, 0.3593], ["H", 0.3333, 1.0, 0.3377], ["H", 0.1667, 0.1667, 0.3377], ["H", 0.3333, 0.5, 0.3377], ["H", 0.5, 0.8333, 0.3377], ["H", 0.6667, 0.6667, 0.3377], ["H", 0.6667, 0.1667, 0.3377], ["H", 0.8333, 0.5, 0.3377], ["H", 0.0, 0.8333, 0.3377], ["H", 1.0, 0.3333, 0.3377], ["Ga", 0.9948, 0.498, 0.999], ["Ga", 0.165, 0.833, 0.9977], ["Ga", 0.9996, 0.9974, 0.0032], ["Ga", 0.1727, 0.3256, 0.0002], ["Ga", 0.3293, 0.6643, 0.999], ["Ga", 0.3391, 0.1654, 0.0011], ["Ga", 0.5038, 0.5076, 0.998], ["Ga", 0.6652, 0.8331, 0.0035], ["Ga", 0.502, 0.0009, 0.9978], ["Ga", 0.6669, 0.3396, 0.0], ["Ga", 0.8344, 0.6705, 0.9996], ["Ga", 0.8369, 0.1684, 0.0006], ["N", 0.1638, 0.6656, 0.0124], ["N", 0.3354, 0.997, 0.013], ["N", 0.1702, 0.163, 0.0141], ["N", 0.3327, 0.4982, 0.0126], ["N", 0.4954, 0.8322, 0.0132], ["N", 0.5002, 0.3384, 0.0133], ["N", 0.668, 0.6685, 0.0145], ["N", 0.8335, 0.0023, 0.015], ["N", 0.6693, 0.1698, 0.0123], ["N", 0.8334, 0.5026, 0.0138], ["N", 0.0022, 0.8328, 0.0142], ["N", 0.0063, 0.3319, 0.0126], ["Ga", 0.1662, 0.6669, 0.0538], ["Ga", 0.3333, 0.9986, 0.0542], ["Ga", 0.1677, 0.1668, 0.0553], ["Ga", 0.3339, 0.5001, 0.0542], ["Ga", 0.4982, 0.8333, 0.0545], ["Ga", 0.5004, 0.3349, 0.0544], ["Ga", 0.6669, 0.666, 0.055], ["Ga", 0.8333, 0.0007, 0.0557], ["Ga", 0.6664, 0.1669, 0.0541], ["Ga", 0.8335, 0.5007, 0.0546], ["Ga", 0.0005, 0.8322, 0.0549], ["Ga", 0.0013, 0.3336, 0.0543], ["N", 0.0, 0.5, 0.0683], ["N", 0.1667, 0.8333, 0.0683], ["N", 0.0, 0.0, 0.0683], ["N", 0.1667, 0.3333, 0.0683], ["N", 0.3333, 0.6667, 0.0683], ["N", 0.3333, 0.1667, 0.0683], ["N", 0.5, 0.5, 0.0683], ["N", 0.6667, 0.8333, 0.0683], ["N", 0.5, 0.0, 0.0683], ["N", 0.6667, 0.3333, 0.0683], ["N", 0.8333, 0.6667, 0.0683], ["N", 0.8333, 0.1667, 0.0683], ["Ga", 0.0, 0.5, 0.1096], ["Ga", 0.1667, 0.8333, 0.1096], ["Ga", 0.0, 0.0, 0.1096], ["Ga", 0.1667, 0.3333, 0.1096], ["Ga", 0.3333, 0.6667, 0.1096], ["Ga", 0.3333, 0.1667, 0.1096], ["Ga", 0.5, 0.5, 0.1096], ["Ga", 0.6667, 0.8333, 0.1096], ["Ga", 0.5, 0.0, 0.1096], ["Ga", 0.6667, 0.3333, 0.1096], ["Ga", 0.8333, 0.6667, 0.1096], ["Ga", 0.8333, 0.1667, 0.1096], ["N", 0.1667, 0.6667, 0.1231], ["N", 0.3333, 1.0, 0.1231], ["N", 0.1667, 0.1667, 0.1231], ["N", 0.3333, 0.5, 0.1231], ["N", 0.5, 0.8333, 0.1231], ["N", 0.5, 0.3333, 0.1231], ["N", 0.6667, 0.6667, 0.1231], ["N", 0.8333, 1.0, 0.1231], ["N", 0.6667, 0.1667, 0.1231], ["N", 0.8333, 0.5, 0.1231], ["N", 0.0, 0.8333, 0.1231], ["N", 1.0, 0.3333, 0.1231], ["Ga", 0.1667, 0.6667, 0.1644], ["Ga", 0.3333, 1.0, 0.1644], ["Ga", 0.1667, 0.1667, 0.1644], ["Ga", 0.3333, 0.5, 0.1644], ["Ga", 0.5, 0.8333, 0.1644], ["Ga", 0.5, 0.3333, 0.1644], ["Ga", 0.6667, 0.6667, 0.1644], ["Ga", 0.8333, 1.0, 0.1644], ["Ga", 0.6667, 0.1667, 0.1644], ["Ga", 0.8333, 0.5, 0.1644], ["Ga", 0.0, 0.8333, 0.1644], ["Ga", 1.0, 0.3333, 0.1644], ["N", 0.0, 0.5, 0.1779], ["N", 0.1667, 0.8333, 0.1779], ["N", 0.0, 0.0, 0.1779], ["N", 0.1667, 0.3333, 0.1779], ["N", 0.3333, 0.6667, 0.1779], ["N", 0.3333, 0.1667, 0.1779], ["N", 0.5, 0.5, 0.1779], ["N", 0.6667, 0.8333, 0.1779], ["N", 0.5, 0.0, 0.1779], ["N", 0.6667, 0.3333, 0.1779], ["N", 0.8333, 0.6667, 0.1779], ["N", 0.8333, 0.1667, 0.1779], ["Ga", 0.0, 0.5, 0.2192], ["Ga", 0.1667, 0.8333, 0.2192], ["Ga", 0.0, 0.0, 0.2192], ["Ga", 0.1667, 0.3333, 0.2192], ["Ga", 0.3333, 0.6667, 0.2192], ["Ga", 0.3333, 0.1667, 0.2192], ["Ga", 0.5, 0.5, 0.2192], ["Ga", 0.6667, 0.8333, 0.2192], ["Ga", 0.5, 0.0, 0.2192], ["Ga", 0.6667, 0.3333, 0.2192], ["Ga", 0.8333, 0.6667, 0.2192], ["Ga", 0.8333, 0.1667, 0.2192], ["N", 0.1667, 0.6667, 0.2327], ["N", 0.3333, 1.0, 0.2327], ["N", 0.1667, 0.1667, 0.2327], ["N", 0.3333, 0.5, 0.2327], ["N", 0.5, 0.8333, 0.2327], ["N", 0.5, 0.3333, 0.2327], ["N", 0.6667, 0.6667, 0.2327], ["N", 0.8333, 1.0, 0.2327], ["N", 0.6667, 0.1667, 0.2327], ["N", 0.8333, 0.5, 0.2327], ["N", 0.0, 0.8333, 0.2327], ["N", 1.0, 0.3333, 0.2327], ["H", 0.3333, 1.0, 0.2542], ["H", 0.1667, 0.1667, 0.2542], ["H", 0.3333, 0.5, 0.2542], ["H", 0.5, 0.8333, 0.2542], ["H", 0.6667, 0.6667, 0.2542], ["H", 0.6667, 0.1667, 0.2542], ["H", 0.8333, 0.5, 0.2542], ["H", 0.0, 0.8333, 0.2542], ["H", 1.0, 0.3333, 0.2542], ["Y", 0.5241, 0.6511, 0.7812], ["O", 0.3382, 0.4596, 0.759], ["O", 0.9208, 0.535, 0.8388], ["O", 0.3071, 0.6182, 0.6291], ["Ge", 0.3433, 0.1206, 0.7259], ["Y", 0.5783, 0.007, 0.7252], ["O", 0.6697, 0.8622, 0.9648], ["O", 0.3205, 0.6474, 0.9598], ["Y", 0.744, 0.3987, 0.7162], ["O", 0.3268, 0.8567, 0.7313], ["O", 0.0315, 0.0134, 0.7823], ["O", 0.3151, 0.6846, 0.7816], ["O", 0.2643, 0.0359, 0.6949], ["O", 0.857, 0.6622, 0.9062], ["Ge", 0.4234, 0.4476, 0.8899], ["O", 0.2033, 0.6079, 0.86], ["O", 0.8017, 0.074, 0.7371], ["O", 0.5223, 0.9854, 0.7739], ["O", 0.0102, 0.89, 0.6752], ["Y", 0.1404, 0.4645, 0.9413], ["O", 0.9788, 0.9969, 0.9646], ["O", 0.974, 0.4597, 0.9616], ["O", 0.5228, 0.1827, 0.7275], ["O", 0.7915, 0.5314, 0.7542], ["O", 0.6087, 0.3607, 0.6755], ["O", 0.5952, 0.7363, 0.6785], ["O", 0.9794, 0.164, 0.6882], ["Ge", 0.0093, 0.8554, 0.6398], ["O", 0.4758, 0.9804, 0.6303], ["Ge", 0.104, 0.9037, 0.7771], ["Y", 0.9853, 0.8447, 0.931], ["O", 0.1615, 0.7878, 0.8934], ["O", 0.9066, 0.5749, 0.6921], ["O", 0.5243, 0.5498, 0.9603], ["Y", 0.5733, 0.9944, 0.8203], ["O", 0.2903, 0.2503, 0.7293], ["O", 0.1516, 0.3135, 0.6352], ["Ge", 0.8301, 0.9911, 0.9496], ["O", 0.5935, 0.5169, 0.8115], ["O", 0.0275, 0.4335, 0.9008], ["O", 0.6545, 0.1932, 0.8468], ["O", 0.8335, 0.6852, 0.9616], ["O", 0.2378, 0.7072, 0.6775], ["Y", 0.7846, 0.9557, 0.6598], ["Ge", 0.4651, 0.3852, 0.8327], ["Ge", 0.475, 0.3616, 0.6543], ["O", 0.0679, 0.3176, 0.8493], ["O", 0.2436, 0.8747, 0.7905], ["Ge", 0.8435, 0.705, 0.7454], ["O", 0.6816, 0.3278, 0.6266], ["O", 0.8548, 0.7073, 0.6281], ["O", 0.269, 0.4559, 0.901], ["O", 0.5121, 0.0189, 0.9587], ["O", 0.7983, 0.1323, 0.6339], ["O", 0.5295, 0.3503, 0.8649], ["Y", 0.9413, 0.3202, 0.8153], ["O", 0.4108, 0.8055, 0.9056], ["Y", 0.1317, 0.7945, 0.6987], ["Y", 0.1493, 0.4936, 0.6598], ["Y", 0.4446, 0.7963, 0.655], ["O", 0.5723, 0.7888, 0.7403], ["Y", 0.6875, 0.2075, 0.9374], ["O", 0.7556, 0.2247, 0.696], ["O", 0.5391, 0.5286, 0.7212], ["O", 0.1784, 0.0576, 0.9192], ["O", 0.0298, 0.7996, 0.7448], ["O", 0.9951, 0.0037, 0.6293], ["O", 0.766, 0.7409, 0.7742], ["O", 0.6425, 0.8341, 0.6288], ["O", 0.9885, 0.5009, 0.6331], ["Y", 0.1422, 0.4823, 0.7563], ["Ge", 0.354, 0.8488, 0.7673], ["O", 0.7957, 0.7604, 0.7154], ["Y", 0.9433, 0.5648, 0.8842], ["Ge", 0.8945, 0.2134, 0.713], ["Y", 0.2232, 0.2327, 0.7772], ["O", 0.1579, 0.8424, 0.9591], ["O", 0.5631, 0.5994, 0.9027], ["Ge", 0.3529, 0.4256, 0.7186], ["O", 0.6036, 0.9725, 0.6812], ["O", 0.5154, 0.1189, 0.9026], ["Ge", 0.6053, 0.2468, 0.8767], ["O", 0.014, 0.5167, 0.7894], ["O", 0.3819, 0.4559, 0.8539], ["Y", 0.5124, 0.7166, 0.9345], ["O", 0.3492, 0.1584, 0.9624], ["O", 0.3517, 0.2494, 0.8124], ["O", 0.3645, 0.863, 0.8447], ["O", 0.0026, 0.7709, 0.8038], ["Y", 0.1584, 0.1592, 0.6653], ["O", 0.1897, 0.3018, 0.9578], ["O", 0.7373, 0.3681, 0.9001], ["Y", 0.8118, 0.9761, 0.7788], ["Y", 0.8182, 0.5731, 0.8025], ["Y", 0.3312, 0.9639, 0.9307], ["Ge", 0.2644, 0.212, 0.9387], ["Y", 0.1451, 0.6867, 0.818], ["O", 0.1567, 0.8533, 0.6293], ["Y", 0.68, 0.5234, 0.9339], ["O", 0.8232, 0.9244, 0.917], ["O", 0.2557, 0.0534, 0.7584], ["O", 0.4063, 0.3243, 0.9158], ["Y", 0.6315, 0.1553, 0.6545], ["O", 0.5529, 0.5015, 0.6311], ["O", 0.8353, 0.1495, 0.9594], ["Ge", 0.6158, 0.7093, 0.7129], ["O", 0.6634, 0.3506, 0.9613], ["O", 0.3539, 0.2051, 0.6351], ["O", 0.2282, 0.4703, 0.7091], ["O", 0.6201, 0.8362, 0.8051], ["Ge", 0.145, 0.4383, 0.8749], ["O", 0.3539, 0.3599, 0.6793], ["O", 0.7859, 0.1173, 0.805], ["Ge", 0.3023, 0.7813, 0.8772], ["O", 0.9516, 0.3733, 0.73], ["O", 0.0704, 0.2987, 0.7825], ["Y", 0.8121, 0.5175, 0.6503]]}, "definitions": "The barrier for holes is the channel's valence edge less the insulator's, and that for electrons is the insulator's conduction edge less the channel's. By our own rule, the glass's valence edge passes over one filled level for every 20 anions, which in oxides usually puts it 0.2 to 0.7 eV under the highest, and with nitrogen can put it further. Its conduction edge passes over up to as many empty levels that are spread over fewer than ten atoms.", "run_times": ["r²SCAN and HSE06 on the channel's crystal (4 atoms): 11 s on 16 vCPUs (Intel Xeon).", "melt, quench and vibrations of the glass with PET-MAD, 6 runs (108 atoms): 858 to 2,234 s each on 4 vCPUs (AMD EPYC, Intel Xeon).", "r²SCAN relaxation of the glass in the DFT code, 6 runs (108 atoms): 226 to 385 s each on 16 vCPUs (AMD EPYC, Intel Xeon).", "levels of the glass in the DFT code, once with HSE06 and twice with dielectric-dependent PBE0, 6 runs (108 atoms): 315 to 548 s each on 16 vCPUs (AMD EPYC).", "melt and quench of the insulator on the channel with PET-MAD, 10 runs (285 atoms): 666 to 1,454 s each on 16 vCPUs (AMD EPYC, Intel Xeon).", "r²SCAN relaxation of the stack in the DFT code, 10 runs (375 atoms): 498 to 761 s each on 16 vCPUs (AMD EPYC, Intel Xeon)."]}